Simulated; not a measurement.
{"formula": "Pd4Zn3In2", "space_group": "C2/m", "property": "orbital make-up of the electronic states", "method": {"name": "r²SCAN, with Löwdin's projections of the states", "program": "our DFT code", "known_error": "In our tests on 61 crystals, our DFT code and VASP agreed within 0.05 eV on a centre and 1 point on a share nine times in ten, but another choice of orbitals often changes a share by 10 to 60% of itself, and typically moves a centre by 0.1 eV, or by 0.3 for an early metal's d and 0.7 for a metal's p."}, "notes": ["Our DFT code projects the states on free atoms' orbitals, made orthogonal by Löwdin's method, and our own script averages over energy, so counts and shares are approximate.", "A shell's centre is the mean energy of the middle 80% of its filled states, over all its element's atoms, and its marks are the means around their 10% and 90% points. Its count includes its share of the bonds, so a formally empty shell has one too.", "In our tests against measurement (in arXiv:1505.05245 and arXiv:2007.11150), r²SCAN put the d states of Zn and Cd 1.6 to 3.2 eV too high.", "Energies are from the Fermi level, and states are counted down to −12 eV, or −17 for Zn 3d, In 5s and In 5p. A shell may have gaps between its marks, so its centre is a mean and needn't be a level. Weight in a distant band can pull a mark far out, and the centre too.", "Densities of states are of both spins, and are converged to about 5%, except beside narrow peaks and in dips. Those at the Fermi level are averaged over about 0.1 eV, so beside a steep edge they take in its tail.", "The rest of the states lies in shells that aren't named, such as most elements' outer s, or in no orbital, as between the atoms. Most metals' empty p shells aren't projected on, so their neighbours' counts and shares take in part of that weight.", "These states are calculated without spin–orbit coupling, which would split In 5p."], "structure": {"cell": {"a": 8.357, "b": 4.098, "c": 8.416, "beta": 102.64}, "sites": [["Pd", "4i", 0.0205, 0, 0.3354], ["Pd", "4i", 0.3398, 0, 0.109], ["Zn", "2a", 0, 0, 0], ["Zn", "4i", 0.3479, 0, 0.4424], ["In", "4i", 0.3195, 0, 0.7771]], "relaxed_in": "r²SCAN", "starting_structure": "a calculated one from the Alexandria database"}, "values": {"filled_shells": {"Pd 4d": {"electrons_per_atom": 9.5, "centre_eV": -3.34, "lower_mark_eV": -5.1, "upper_mark_eV": -2.0}, "Zn 3d": {"electrons_per_atom": 10.0, "centre_eV": -7.68, "lower_mark_eV": -8.0, "upper_mark_eV": -7.2}, "In 5s": {"electrons_per_atom": 1.3, "centre_eV": -6.49, "lower_mark_eV": -9.0, "upper_mark_eV": -1.4}, "In 5p": {"electrons_per_atom": 2.6, "centre_eV": -3.84, "lower_mark_eV": -7.4, "upper_mark_eV": -0.6}}, "states_at_the_fermi_level_per_eV_per_atom": 0.27, "mean_states_per_eV_per_atom_in_ranges_from_the_fermi_level": {"−1.5 to 0 eV": 0.33, "−0.3 to 0 eV": 0.26, "0 to 0.3 eV": 0.32, "0 to 1.5 eV": 0.28}, "shares_at_the_fermi_level_percent": {"In 5p": 36, "Pd 4d": 30, "In 5s": 5, "Zn 3d": 1, "the rest": 28}, "states_at_the_fermi_level_per_eV_per_atom_of_its_element": {"Pd 4d": 0.18, "Zn 3d": 0.007, "In 5s": 0.067, "In 5p": 0.44}}, "ground_state": {"method": "r²SCAN", "program": "our DFT code", "energy_above_hull_meV_per_atom": 81, "magnetic_order": "none"}, "notes_on_the_results": {"notes": ["Within 1.5 eV of the Fermi level the density of states, per eV and atom and averaged over about 0.1 eV, is highest (0.54) at the lower end of that range. Within 1.5 eV of the Fermi level it is lowest (0.19) at the upper end of that range."]}, "run_times": {"this_property": ["Our DFT code, r²SCAN single point with density of states (9 atoms, 500 k-points, 2,592-point k-mesh for the density of states): 50 s on 16 vCPUs (AMD EPYC)."]}}